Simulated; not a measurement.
{"formula": "Na2InVCl6", "space_group": "P1", "property": "orbital make-up of the electronic states", "method": {"name": "r²SCAN+U+rVV10 (U = 1 eV on V), with Löwdin's projections of the states", "program": "our DFT code", "known_error": "In our tests on eleven compounds of Cr to Ni, VASP's U, which acts on other orbitals than our DFT code's, gave the d states 1 to 9 points more of the valence edge, in one made the lowest empty state another band's, and moved the d states' centre up by up to 0.4 eV and the anion's p down by up to 0.6 in the five where those were compared, while another choice of orbitals often changes a share by 10 to 60% of itself."}, "notes": ["Our DFT code projects the states on free atoms' orbitals, made orthogonal by Löwdin's method, and our own script averages over energy, so counts and shares are approximate.", "A shell's centre is the mean energy of the middle 80% of its filled states, over all its element's atoms, and its marks are the means around their 10% and 90% points. Its count includes its share of the bonds, so a formally empty shell has one too.", "Energies are from the valence-band top, and states are counted down to −17 eV. A shell may have gaps between its marks, so its centre is a mean and needn't be a level. Weight in a distant band can pull a mark far out, and the centre too.", "The U lowers the filled states of the shell that it acts on and raises the empty ones, so these figures depend on its size.", "The shares of the highest filled and the lowest empty state are means over any states that are degenerate with them. Those within 0.3 eV can differ, since a flatter band nearby can outweigh that state.", "The rest of the states lies in shells that aren't named, such as most elements' outer s, or in no orbital, as between the atoms. Most metals' empty p shells aren't projected on, so their neighbours' counts and shares take in part of that weight.", "These states are calculated without spin–orbit coupling, which would split In 5p.", "The remaining notes are on the crystal's structure and ground state.", "In our tests on five chlorides and bromides, the gap in r²SCAN with a U was up to 1.5 eV too narrow.", "r²SCAN+U+rVV10 can choose the wrong magnetic order, or give one to a crystal that really has none.", "With a U, an order of the d orbitals can distort a crystal far more than it really does."], "caution": "The crystal's structure or ground state is in some doubt; see the notes after the results.", "values": {"filled_shells": {"In 5s": {"electrons_per_atom": 1.9, "centre_eV": -2.1, "lower_mark_eV": -5.0, "upper_mark_eV": -0.2}, "In 5p": {"electrons_per_atom": 0.8, "centre_eV": null, "lower_mark_eV": null, "upper_mark_eV": -2.0}, "V 3d": {"electrons_per_atom": 3.4, "centre_eV": -2.38, "lower_mark_eV": -5.2, "upper_mark_eV": -0.6}, "Cl 3p": {"electrons_per_atom": 5.5, "centre_eV": -2.95, "lower_mark_eV": -4.3, "upper_mark_eV": -1.8}}, "shares_within_0.3_eV_of_the_valence_band_top_percent": {"In 5s": 44, "Cl 3p": 41, "V 3d": 10, "In 5p": 1, "the rest": 3}, "shares_within_0.3_eV_of_the_conduction_band_bottom_percent": {"V 3d": 83, "Cl 3p": 12, "In 5s": 2, "In 5p": 1, "the rest": 1}, "shares_of_the_highest_filled_state_percent": {"Cl 3p": 38, "In 5s": 37, "V 3d": 22, "In 5p": 1, "the rest": 2}, "shares_of_the_lowest_empty_state_percent": {"V 3d": 83, "Cl 3p": 9, "In 5p": 4, "In 5s": 2, "the rest": 2}, "other_spins_edge_below_the_valence_band_top_eV": 0.13, "other_spins_edge_above_the_conduction_band_bottom_eV": 1.28, "top_and_bottom_have_opposite_spins": false}, "structure": {"cell": {"a": 6.804, "b": 6.822, "c": 7.373, "alpha": 62.68, "beta": 62.89, "gamma": 60.28}, "sites": [["Na", "1a", 0, 0, 0], ["Na", "1a", 0.4745, 0.4753, 0.5735], ["In", "1a", 0.1908, 0.1896, 0.4242], ["V", "1a", 0.6678, 0.6675, 0.9964], ["Cl", "1a", 0.0361, 0.7297, 0.7864], ["Cl", "1a", 0.2907, 0.6264, 0.2323], ["Cl", "1a", 0.4513, 0.0307, 0.7826], ["Cl", "1a", 0.6291, 0.8465, 0.2321], ["Cl", "1a", 0.7392, 0.4486, 0.7798], ["Cl", "1a", 0.8431, 0.2904, 0.2337]], "relaxed_in": "r²SCAN+U+rVV10 (U = 1 eV on V)", "starting_structure": "a calculated one from the Alexandria database"}, "ground_state": {"method": "r²SCAN+U+rVV10", "program": "our DFT code", "energy_above_hull_meV_per_atom": 110, "magnetic_order": "ferromagnetic", "kind_of_order_is_decided_in_this_method": false}, "notes_on_the_results": {"notes": ["Part of In 5p lies far down, among the s bands, which pull its lower mark down to −15.3 eV, and can pull its centre too, which comes out at −5.56 eV, so neither is given as a value.", "The remaining notes are on the crystal's structure and ground state.", "The crystal's structure is within 0.1 Å of space group R3.", "The crystal's relaxation began in space group R3 with 10 atoms in the primitive cell, and didn't keep that symmetry.", "The magnetic order is undecided, since the lowest states are too close to rank with confidence.", "The gap depends on the order: in r²SCAN+U+rVV10 and on the same k-points, another state, with opposed spins and no net moment, has a gap that is 0.09 eV wider.", "The electrons with a U may settle in several states, and this is the lowest that a search found in this cell."]}, "run_times": {"this_property": ["Our DFT code, r²SCAN+U+rVV10 single point with density of states (10 atoms, 5×5×5 k-mesh, 900-point k-mesh for the density of states, spin-polarised): 4.5 min on 16 vCPUs (Intel Xeon)."]}}